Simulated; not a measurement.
{"formula": "AcAl(PO4)2", "space_group": "C2/m", "property": "relaxed structure and formation energy", "method": {"name": "r²SCAN", "program": "dft", "known_error": "On oxides and halides in our tests, it missed measured formation enthalpies by 0.07 eV per atom and volumes by 1% on average."}, "notes": ["A learned potential took the relaxation's first steps, and DFT finished it. No distortion of lower symmetry was looked for, except any that an order of spins or orbitals brings, so the crystal may be unstable against one.", "The values with spin–orbit coupling rest on a further run, with no atom moved. All the others leave it out.", "The hull is built from a list of measured and predicted phases of these elements, in the same method. Most of those were relaxed by a learned potential and then loosely by DFT, which in a few left the potential's cell as it was.", "A label such as O1 counts that element's sites, in the structure's order.", "The formation energy is relative to fcc Al, fcc Ac, black P (measured enthalpies usually start from red P or else from white P, which lies higher) and O₂ molecules.", "Our list of phases has no other structure of this formula, so none was compared.", "Actinium has no stable isotope, so this crystal is radioactive.", "The gap in r²SCAN is typically 20 to 30% too narrow, by our tests."], "values": {"formation_energy_eV_per_atom": -3.084, "energy_above_hull_meV_per_atom": 13, "cohesive_energy_eV_per_atom": 6.13, "band_gap_eV": 5.78, "gap_is_direct": true, "least_direct_gap_eV": 5.78, "density_g_per_cm3": 4.94, "volume_Å3_per_atom": 12.42, "magnetic_order": "none", "formation_energy_with_spin_orbit_eV_per_atom": -3.082, "band_gap_with_spin_orbit_eV": 5.79, "least_direct_gap_with_spin_orbit_eV": 5.79, "dimensions_of_bonding": 3, "is_polar": false, "nearest_neighbours_Å": {"P–O": 1.5, "Al–O": 1.81, "Ac–O": 2.6}, "neighbours": {"Al": "6 O (2 at 1.81 and 4 at 1.92 Å) [AlO₆ octahedron, angles 85 to 95°]", "Ac": "10 O (4 at 2.60, 2 at 2.65 and 4 at 3.01 Å)", "P": "4 O (1 at 1.50 and 3 at 1.55 Å)", "O1": "1 P at 1.50 Å and 1 Al at 1.81 Å (P–O–Al 150°)", "O2": "1 P at 1.55 Å and 3 Ac (1 at 2.65 and 2 at 3.01 Å)", "O3": "1 P at 1.55 Å, 1 Al at 1.92 Å (P–O–Al 134°) and 1 Ac at 2.60 Å"}, "shortest_distances_of_other_pairs_Å": {"Al–Ac": 3.65}, "lowest_mixture_of_other_formulas": [{"formula": "AcPO4", "space_group": "P2_1/c", "share_of_atoms": 0.5, "formation_energy_eV_per_atom": -3.333, "structure_is_by_analogy": true}, {"formula": "AlPO4", "space_group": "P3_221", "share_of_atoms": 0.5, "formation_energy_eV_per_atom": -2.86, "structure_is_from": "the Materials Project"}], "energy_above_that_mixture_meV_per_atom": 13}, "structure": {"cell": {"a": 8.018, "b": 5.112, "c": 7.297, "beta": 94.46}, "sites": [["Al", "2a", 0, 0, 0], ["Ac", "2c", 0, 0, 0.5], ["P", "4i", 0.3656, 0, 0.2075], ["O", "4i", 0.2233, 0, 0.0624], ["O", "4i", 0.3137, 0, 0.408], ["O", "8j", 0.0251, 0.2529, 0.8095]], "relaxed_in": "r²SCAN", "before_relaxation": {"source": "a calculated one from the Alexandria database", "space_group": "C2/m", "cell": {"a": 8.143, "b": 5.147, "c": 7.343, "beta": 93.92}, "sites": [["Al", "2a", 0, 0, 0], ["Ac", "2c", 0, 0, 0.5], ["P", "4i", 0.3619, 0, 0.2102], ["O", "4i", 0.22, 0, 0.0675], ["O", "4i", 0.3115, 0, 0.4118], ["O", "8j", 0.0298, 0.2523, 0.8084]]}}, "notes_on_the_results": {"notes": ["Through its 6 O, Al shares edges with 2 Ac, and corners with 6 P. Through its 10 O, Ac shares edges with 2 Al, 6 Ac and 4 P, and corners with 2 P. Through its 4 O, P shares edges with 2 Ac, and corners with 3 Al and 1 Ac.", "No moments survive from a start with parallel spins.", "The band gap is direct, at Γ. The valence bands are as high at the zone-boundary point k = (0, 0, 0.5), to within 0.01 eV. Here k is in the reciprocal axes of the conventional cell."]}, "run_times": {"relaxation_and_ground_state": ["The learned potential PET-MAD, first guess at the structure, which DFT may not use (12 atoms): 11 s on 4 vCPUs (AMD EPYC).", "r²SCAN single point, 3 runs (12 atoms): from 10 s (48 k-points) to 46 s (64 k-points, spin-polarised) on 4 vCPUs (Intel Xeon), summing to 85 s.", "r²SCAN relaxation (12 atoms, 64 k-points, 9 steps): 74 s on 4 vCPUs (Intel Xeon).", "r²SCAN single point with band energies (12 atoms, 64 k-points, bands at 126 k-points): 9 s on 16 vCPUs (Intel Xeon).", "r²SCAN single point with band energies (12 atoms, 64 k-points, bands at 21 k-points): 19 s on 4 vCPUs (Intel Xeon).", "r²SCAN+SOC single point with band energies (12 atoms, 48 k-points, bands at 11 k-points): 9 s on 16 vCPUs (AMD EPYC).", "Together these used 17 vCPU-minutes."]}}